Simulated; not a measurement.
{"stack_from_the_bottom_up": "Ir(111) | Ni2Al3(11-20)", "subject": "The electrical resistance and the adhesion of a clean, sharp join of two conductors, as at the floor of a via in a chip's wiring.", "series": ["Sharp joins with Ir(111) (what changes is the other conductor, and with it the match of the lattices)", "Sharp joins with Ni2Al3(11-20) (what changes is the other conductor, and with it the match of the lattices)"], "method": {"structure": "Plane-wave PAW r²SCAN in our DFT code, at 0 K, with a smooth cutoff centred on 570 eV and no spin–orbit coupling. The slab has 105 atoms and 69 Å², with vacuum beyond it and a dipole correction. Its crystals share one plane lattice, at which each bulk was relaxed along the normal. Each lead's outer planes keep that bulk's spacing, and the upper ones move as one block. The rest was relaxed with 12 k-points in the plane and 0.2 eV of Gaussian smearing, without spin.", "search": "The learned potentials PET-MAD-XS and PET-MAD proposed forms, in 360 relaxations and short anneals. Those varied each crystal's translation and twin, and the number of each lead's atoms at its face (by whole formula units), which come from or go to its bulk. 2 of 2 independent searches ended within 0.01 J/m² of PET-MAD's lowest. r²SCAN relaxed 6 forms, and the lowest that kept both leads' crystals whole is given. The faces, their terminations and orientation, and the repeat were chosen, and not searched. The interfaces were kept sharp, so mixing and reaction weren't tried.", "resistance": "Landauer transmission at zero bias between two semi-infinite perfect crystals, from plane-wave PAW DFT in our DFT code, in r²SCAN, PBEsol, LAK (the meta-GGA of Lebeda, Aschebrock and Kümmel) and PBEsol+SOC (with spin–orbit coupling), all on one structure. The junction's potential comes from a slab of 220 atoms, with about 15 Å or more of each crystal, k-points that span 38 Å or more, a Gaussian smearing of 0.1 eV and no search for lower electronic states. Each crystal's potential comes from a bulk run of its own. The plane waves fade out smoothly around 570 eV in r²SCAN, 360 eV in PBEsol, 570 eV in LAK and 360 eV in PBEsol+SOC. The conductance per area, G, is averaged over the electrons' energies at 300 K, with the atoms at rest, and is summed over 72 inequivalent k-points in r²SCAN, on a fixed mesh of 14×10. With G₁ and G₂ the perfect crystals' ballistic conductances, the specific resistance is 1/G − (1/G₁ + 1/G₂)/2, a formula that takes the arriving electrons' directions to be randomised. 1 fΩ m² is 10⁻¹⁵ Ω m².", "adhesion": "The work of adhesion parts two materials. A bare lead is left with a perfect, pure face, for which any atoms come from or go to its bulk. Each half keeps the stack's plane lattice, and was shaken and relaxed by r²SCAN, with no search for reconstructions. The energies are single points with 28 k-points and 0.15 eV of smearing, extrapolated to none, each with a search for lower electronic states, which tries other magnetic orders in r²SCAN only. PBEsol and RPBE use r²SCAN's structures, scaled evenly to their own mean volume of the two leads."}, "checks_and_errors": {"resistance": "This method missed its lab check. On sharp joins of 27 pairs of elemental metals, the main method differed from the resistances measured in cold, mostly sputtered multilayers by a factor of 1.8 on average, with 16 too high, and several off by over threefold. A magnet counted by a quarter of the sum of its two spins' resistances. Without the 4 pairs that mix most in those samples the mean factor was 1.6. Where two pairs' measurements differ by over 75%, it ordered them rightly 83% of the time. Through a layer of h-BN it was many orders of magnitude under the one measurement, whose transferred sheet may not have been in clean contact. We found no usable measurement for a conducting liner, a residue or a compound's join. As a second code, SIESTA with TBtrans repeated 88 of our smaller junctions in PBEsol, on the same structures and by the same formula. Of those, 53 had a liner or residue, and 81 were drawn at random. It gave no result on 2 more. It hadn't finished 2 more. Our DFT code's whole resistance differed from SIESTA's by a median 1.9%, and by at most 17%.", "adhesion": "Works of adhesion missed our lab check, on 12 similar pairs, nearly all with Cu. Clean cells at 0 K differed from the measurements, most of which were made hot, by 99% of their size on average (10 too high).", "our_tests_of_these_stacks": "In 12 stacks, longer leads with refined k-points moved the resistance by under 4%, but by 9% through graphene. In eight, denser k-points moved the work by under 1%. Relaxing 4 Å more of each lead moved the work by up to 3%, and the resistance by up to 4% in six joins and by 5, 9 and 21% through three crystalline films. In 12 joins drawn at random, a search of twice the effort from another seed found a form over 0.01 J/m² lower once, by 0.02 J/m². Another orientation can change both values far more. ", "limits": "A real join is often rough, mixed or contaminated. A small repeat has no widely spaced misfit dislocations, and fixes the crystals' orientation and strain."}, "layers_in_r²SCAN": {"lower Ir": {"crystal": "fcc", "surface_cells": 11, "principal_strains_in_the_plane_percent": [0.4, -2.5], "strain_along_the_normal_percent": 0.5}, "upper Ni2Al3": {"crystal": "D513", "surface_cells": 2, "principal_strains_in_the_plane_percent": [2.6, -0.5], "strain_along_the_normal_percent": -0.7, "least_angle_between_its_closest_rows_and_those_of_the_crystal_below_deg": 2}, "atoms_added_to_the_lower_and_the_upper_lead's_perfect_face": [0, 0]}, "resistance": {"by_method": {"r²SCAN": {"specific_resistance_fOhm_m2": 1.49, "conductance_per_fOhm_m2": 0.3775, "perfect_crystal's_ballistic_conductance_per_fOhm_m2": {"lower Ir": 1.93, "upper Ni2Al3": 0.554}, "percent_of_channels_reflected": {"lower Ir": 80.4, "upper Ni2Al3": 31.8}, "percent_that_must_reflect_for_want_of_a_channel_at_the_same_wavevector_of_this_cell": {"lower Ir": 71.0, "upper Ni2Al3": 0.0}, "change_in_the_resistance_on_every_other_k_point_percent": 1.7}, "PBEsol": {"specific_resistance_fOhm_m2": 1.41, "conductance_per_fOhm_m2": 0.3954, "perfect_crystal's_ballistic_conductance_per_fOhm_m2": {"lower Ir": 1.94, "upper Ni2Al3": 0.582}, "percent_of_channels_reflected": {"lower Ir": 79.7, "upper Ni2Al3": 32.1}, "percent_that_must_reflect_for_want_of_a_channel_at_the_same_wavevector_of_this_cell": {"lower Ir": 70.0, "upper Ni2Al3": 0.0}, "change_in_the_resistance_on_every_other_k_point_percent": 1.4}, "LAK": {"specific_resistance_fOhm_m2": 1.55, "conductance_per_fOhm_m2": 0.3644, "perfect_crystal's_ballistic_conductance_per_fOhm_m2": {"lower Ir": 1.89, "upper Ni2Al3": 0.539}, "percent_of_channels_reflected": {"lower Ir": 80.7, "upper Ni2Al3": 32.3}, "percent_that_must_reflect_for_want_of_a_channel_at_the_same_wavevector_of_this_cell": {"lower Ir": 72.0, "upper Ni2Al3": 0.0}, "change_in_the_resistance_on_every_other_k_point_percent": 1.9}, "PBEsol+SOC": {"specific_resistance_fOhm_m2": 1.44, "conductance_per_fOhm_m2": 0.3892, "perfect_crystal's_ballistic_conductance_per_fOhm_m2": {"lower Ir": 1.85, "upper Ni2Al3": 0.581}, "percent_of_channels_reflected": {"lower Ir": 79.0, "upper Ni2Al3": 33.0}, "percent_that_must_reflect_for_want_of_a_channel_at_the_same_wavevector_of_this_cell": {"lower Ir": 69.0, "upper Ni2Al3": 0.0}, "change_in_the_resistance_on_every_other_k_point_percent": 2.1}}, "range_across_methods_as_percent_of_their_mean": 9.4, "what_it_adds_to_a_via_of_10_by_10_nm_in_r²SCAN_ohm": 14.9, "specific_resistance_if_the_join_scattered_every_electron_at_random_from_r²SCAN's_leads_fOhm_m2": 1.16}, "adhesion": {"lower Ir | upper Ni2Al3": {"work_of_adhesion_J_m2": {"r²SCAN": 4.29, "PBEsol": 4.41, "RPBE": 3.55}, "work_functions_of_the_parted_faces_in_r²SCAN_eV": {"lower half": 5.59, "upper half": 4.79}}}, "with_copper_for_comparison": {"Cu(111) | Ir(111)": {"specific_resistance_fOhm_m2": {"r²SCAN": 0.486, "PBEsol": 0.488, "LAK": 0.503, "PBEsol+SOC": 0.496}, "work_of_adhesion_J_m2": {"r²SCAN": 3.39, "PBEsol": 3.57, "RPBE": 2.62}}, "Cu(111) | Ni2Al3(11-20)": {"specific_resistance_fOhm_m2": {"r²SCAN": 0.755, "PBEsol": 0.704, "LAK": 0.793}, "work_of_adhesion_J_m2": {"r²SCAN": 2.99, "PBEsol": 3.12, "RPBE": 2.28}}}, "bonds_and_charges_in_r²SCAN": {"lower Ir | upper Ni2Al3": {"spacing_of_the_two_first_layers_A": 2.13, "their_ranges_of_heights_A": [0.21, 0.13], "pairs_of_the_two_materials": {"Ir-Al": {"shortest_A": 2.48, "within_3.14_A": {"per_nm2": 26.1, "mean_A": 2.64}}, "Ir-Ni": {"shortest_A": 2.49, "within_3.25_A": {"per_nm2": 17.4, "mean_A": 2.66}}}, "atoms_at_the_interface": {"lower Ir": {"Ir": {"atoms": 11, "mean_bader_charge_e": -0.54}}, "upper Ni2Al3": {"Al": {"atoms": 6, "mean_bader_charge_e": 1.98}, "Ni": {"atoms": 4, "mean_bader_charge_e": -1.46}}}}, "the leads' deeper relaxed planes": {"lower Ir": {"Ir": {"atoms": 22, "mean_bader_charge_e": 0.01}}, "upper Ni2Al3": {"Al": {"atoms": 12, "mean_bader_charge_e": 1.79}, "Ni": {"atoms": 8, "mean_bader_charge_e": -2.72}}}, "net_bader_charge_e_per_nm2": {"lower Ir": -8.4, "upper Ni2Al3": 8.4}}, "structure": {"about": "The relaxed slab. Its first 22 atoms and its next 20 are perfect crystal, which the lower and the upper lead continue.", "cell_A": [[7.0656, 0.0, 0.0], [0.2569, 9.7614, 0.0], [0.0, 0.0, 32.0]], "atoms_A": [["Ir", 2.95, 4.712, 8.732], ["Ir", 2.378, 7.374, 8.732], ["Ir", 1.549, 0.275, 8.732], ["Ir", 0.977, 2.938, 8.732], ["Ir", 0.405, 5.6, 8.732], ["Ir", 6.898, 8.262, 8.732], ["Ir", 6.069, 1.163, 8.732], ["Ir", 5.496, 3.825, 8.732], ["Ir", 4.924, 6.487, 8.732], ["Ir", 4.352, 9.149, 8.732], ["Ir", 3.523, 2.05, 8.732], ["Ir", 1.922, 5.89, 6.5], ["Ir", 1.349, 8.553, 6.5], ["Ir", 0.52, 1.453, 6.5], ["Ir", 7.014, 4.116, 6.5], ["Ir", 6.441, 6.778, 6.5], ["Ir", 5.869, 9.44, 6.5], ["Ir", 5.04, 2.341, 6.5], ["Ir", 4.468, 5.003, 6.5], ["Ir", 3.895, 7.665, 6.5], ["Ir", 3.066, 0.566, 6.5], ["Ir", 2.494, 3.228, 6.5], ["Al", 0.431, 8.06, 23.503], ["Al", 0.303, 3.179, 23.503], ["Al", 5.087, 6.345, 23.503], ["Al", 4.959, 1.464, 23.503], ["Al", 2.712, 4.895, 23.503], ["Al", 2.583, 0.014, 23.503], ["Ni", 5.032, 3.892, 23.503], ["Ni", 5.16, 8.773, 23.503], ["Ni", 2.768, 7.347, 23.503], ["Ni", 2.639, 2.467, 23.503], ["Al", 3.964, 8.06, 25.493], ["Al", 3.835, 3.179, 25.493], ["Al", 1.555, 6.345, 25.493], ["Al", 1.426, 1.464, 25.493], ["Al", 6.245, 4.895, 25.493], ["Al", 6.116, 0.014, 25.493], ["Ni", 1.499, 3.892, 25.493], ["Ni", 1.627, 8.773, 25.493], ["Ni", 6.301, 7.347, 25.493], ["Ni", 6.172, 2.467, 25.493], ["Ir", 6.029, 1.209, 15.353], ["Ir", 5.438, 3.833, 15.416], ["Ir", 4.907, 6.504, 15.457], ["Ir", 4.35, 9.213, 15.387], ["Ir", 3.471, 2.041, 15.383], ["Ir", 2.913, 4.732, 15.46], ["Ir", 2.372, 7.418, 15.425], ["Ir", 1.535, 0.284, 15.343], ["Ir", 0.922, 2.94, 15.385], ["Ir", 0.368, 5.628, 15.553], ["Ir", 6.902, 8.306, 15.378], ["Ir", 4.99, 2.357, 13.142], ["Ir", 4.426, 5.023, 13.204], ["Ir", 3.878, 7.67, 13.189], ["Ir", 3.033, 0.568, 13.136], ["Ir", 2.452, 3.254, 13.196], ["Ir", 1.891, 5.906, 13.19], ["Ir", 1.323, 8.556, 13.14], ["Ir", 0.487, 1.465, 13.154], ["Ir", 6.976, 4.139, 13.184], ["Ir", 6.412, 6.788, 13.204], ["Ir", 5.845, 9.449, 13.152], ["Ir", 3.975, 3.542, 10.942], ["Ir", 3.404, 6.196, 10.952], ["Ir", 2.84, 8.849, 10.933], ["Ir", 2.001, 1.768, 10.943], ["Ir", 1.429, 4.423, 10.952], ["Ir", 0.86, 7.075, 10.948], ["Ir", 0.289, 9.741, 10.932], ["Ir", 6.52, 2.653, 10.941], ["Ir", 5.952, 5.309, 10.953], ["Ir", 5.383, 7.962, 10.935], ["Ir", 4.549, 0.87, 10.931], ["Al", 3.938, 7.942, 17.476], ["Al", 3.861, 3.289, 17.488], ["Al", 1.664, 6.341, 17.598], ["Al", 1.569, 1.512, 17.506], ["Al", 6.148, 4.898, 17.605], ["Al", 6.213, 9.719, 17.494], ["Ni", 1.475, 3.993, 17.576], ["Ni", 1.527, 8.765, 17.54], ["Ni", 6.322, 7.25, 17.58], ["Ni", 6.278, 2.485, 17.531], ["Al", 0.41, 8.069, 19.539], ["Al", 0.325, 3.17, 19.542], ["Al", 5.078, 6.349, 19.574], ["Al", 4.984, 1.47, 19.508], ["Al", 2.725, 4.892, 19.576], ["Al", 2.562, 0.006, 19.507], ["Ni", 5.041, 3.881, 19.526], ["Ni", 5.138, 8.768, 19.489], ["Ni", 2.761, 7.357, 19.524], ["Ni", 2.662, 2.471, 19.492], ["Al", 3.96, 8.075, 21.518], ["Al", 3.84, 3.163, 21.519], ["Al", 1.545, 6.35, 21.525], ["Al", 1.429, 1.462, 21.511], ["Al", 6.255, 4.89, 21.526], ["Al", 6.116, 0.015, 21.511], ["Ni", 1.511, 3.892, 21.53], ["Ni", 1.628, 8.776, 21.518], ["Ni", 6.29, 7.348, 21.53], ["Ni", 6.173, 2.462, 21.518]]}, "run_times": ["r²SCAN relaxation of a bulk crystal, in our DFT code (1 atoms): 6 s on 8 vCPUs (AMD EPYC).", "r²SCAN relaxation of a bulk crystal, in our DFT code (5 atoms): 45 s on 16 vCPUs (Intel Xeon).", "r²SCAN relaxation of the bulk crystals on their common plane lattice, in our DFT code (5 atoms): 92 s on 16 vCPUs (AMD EPYC).", "search for the stack's forms with the learned potentials PET-MAD-XS and PET-MAD, 2 runs (105 atoms): 582 to 712 s each on 16 vCPUs (AMD EPYC).", "r²SCAN relaxation of the stack, in our DFT code, 6 runs (104 to 105 atoms): 542 to 2,920 s each on 16 vCPUs (AMD EPYC, Intel Xeon).", "r²SCAN single point of a strained bulk crystal, in our DFT code (1 atoms): 98 s on 16 vCPUs (AMD EPYC).", "r²SCAN single point, in our DFT code, in which at least one calculation stopped for want of memory: 442 s on 16 vCPUs (AMD EPYC 9R45).", "r²SCAN single point, in our DFT code (105 atoms): 71 s on one H100.", "r²SCAN relaxation of one of the parted halves, in our DFT code, 2 runs (50 to 55 atoms): 61 to 101 s each on 16 vCPUs (AMD EPYC).", "r²SCAN single point, in our DFT code, 2 runs (50 to 55 atoms): 388 to 980 s each on 16 vCPUs (AMD EPYC).", "PBEsol relaxation of a bulk crystal, in our DFT code (1 atoms): 5 s on 8 vCPUs (AMD EPYC).", "PBEsol relaxation of a bulk crystal, in our DFT code (5 atoms): 71 s on 16 vCPUs (Intel Xeon).", "PBEsol single point, in our DFT code, 2 runs (50 to 55 atoms): 299 to 481 s each on 16 vCPUs (AMD EPYC).", "RPBE relaxation of a bulk crystal, in our DFT code (1 atoms): 5 s on 8 vCPUs (AMD EPYC).", "RPBE relaxation of a bulk crystal, in our DFT code (5 atoms): 48 s on 16 vCPUs (Intel Xeon).", "RPBE single point, in our DFT code, 2 runs (50 to 55 atoms): 473 to 483 s each on 16 vCPUs (AMD EPYC, Intel Xeon).", "PBEsol single point, in our DFT code, in which at least one calculation stopped for want of memory: 195 s on 16 vCPUs (AMD EPYC 9R45).", "PBEsol single point, in our DFT code (105 atoms): 42 s on one H100.", "RPBE single point, in our DFT code, in which at least one calculation stopped for want of memory: 255 s on 16 vCPUs (AMD EPYC).", "RPBE single point, in our DFT code (105 atoms): 47 s on one H100.", "r²SCAN transmission in our DFT code (220 atoms): 157 s on one H100.", "PBEsol transmission in our DFT code (220 atoms): 86 s on one H100.", "LAK transmission in our DFT code (220 atoms): 140 s on one H100.", "PBEsol+SOC transmission in our DFT code (220 atoms): 402 s on one H100."]}